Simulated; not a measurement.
{"formula": "Sr5Cu2O8", "space_group": "I4/mmm", "property": "surface energy and band edges", "of": {"face": "(1 1 0)", "termination": "half a plane of Sr, with 4 O at 1.53 Å beneath it as cut"}, "method": {"name": "r²SCAN on a slab, with HSE06 for the band edges that are marked so", "program": "dft", "known_error": "In our tests on ten faces, ionisation energies were on average 0.4 eV off in HSE06 and 0.8 in r²SCAN, and up to 1.1 and 1.7 too low (MgO), and seven faces' affinities 0.3 and 0.4 eV off on average, and up to 0.9 and 1.2; the surface energy is untested."}, "notes": ["The band edges are the crystal's own, and leave out the face's states in the gap.", "The cut leaves half of one plane on each side, and a face that ends in a whole plane can have very different values.", "The cut breaks 32.3 Sr–O (2.53 to 2.70 Å) bonds per nm², for the two new faces together.", "The slab is bare and stoichiometric. A learned potential (PET-OMat) chose its cut and starting positions, from which r²SCAN relaxed it, with its middle held. A reconstruction may have been missed.", "The remaining notes are on the crystal's structure and ground state.", "In our tests on oxides and fluorides of Cu or Ag that is beyond divalent, the gap in r²SCAN was typically 45 to 65% narrower than HSE06's, which may itself be too wide."], "caution": "Some of these results are doubtful; see the notes after them.", "structure": {"cell": {"a": 8.067, "c": 6.519}, "sites": [["Sr", "2a", 0, 0, 0], ["Sr", "8h", 0.2761, 0.2761, 0], ["Cu", "4d", 0, 0.5, 0.25], ["O", "16n", 0, 0.2689, 0.2344]], "relaxed_in": "r²SCAN", "starting_structure": "a calculated one, made by putting other elements into a structure from the Materials Project or the Crystallography Open Database and relaxing it with the learned potential PET-OMat", "slab": {"atoms": 90, "thickness_A": 17.1, "surface_cell": {"a": 6.52, "b": 11.41, "gamma": 90.0}}}, "values": {"surface_energy_J_per_m2": 1.21, "ionisation_energy_eV": 1.31, "electron_affinity_eV": 0.49, "ionisation_energy_hse06_eV": 1.9, "electron_affinity_hse06_eV": -0.13, "gap_at_face_eV": 0.53, "empty_surface_states_below_conduction_bottom_eV": 0.3, "tensile_surface_stress_averaged_over_directions_N_per_m": -0.6, "outer_atoms_move_out_from_slab_middle_A": {"Sr": -0.42}}, "ground_state": {"method": "r²SCAN", "program": "dft", "energy_above_hull_meV_per_atom": 36, "magnetic_order": "none"}, "notes_on_the_results": {"notes": ["Those differ slightly, which adds to the error of any difference between the runs, and can by itself fail a check.", "The ionisation energy lies outside the usual range, so it may be wrong.", "The lowest of the face's empty states lies only 0.79 eV under the vacuum level, and so may reach well outside the face.", "Another cut of this face gives 1.23 J/m², as the mean of its two sides."]}, "run_times": {"this_property": ["The learned potential PET-OMat, first guess at the structure, which DFT may not use (15 atoms): 7 s on 4 vCPUs (AMD EPYC).", "The learned potential PET-OMat, screening and relaxations of candidate slabs, 3 runs (at most 128 atoms): from 66 s (1 face) to 7.4 min (12 faces) on 16 vCPUs (AMD EPYC), summing to 9.9 min.", "r²SCAN relaxation in a fixed cell, 6 runs (cell with vacuum): from 30 s (45 atoms, 16 k-points, 6 steps) to 71 s (90 atoms, 8 k-points, 5 steps) on 16 vCPUs (AMD EPYC), summing to 4.3 min.", "r²SCAN single point, 13 runs: from 14 s (45 atoms, 9 k-points, cell with vacuum) to 2.5 min (75 atoms, 63 k-points, cell with vacuum) on 16 vCPUs (AMD EPYC), summing to 9.8 min.", "r²SCAN single point, 3 runs: from 21 s (15 atoms, 175 k-points) to 40 s (45 atoms, 6 k-points, cell with vacuum) on 4 vCPUs (AMD EPYC), summing to 92 s.", "r²SCAN single point with band energies, 3 runs (cell with vacuum): from 54 s (60 atoms, 25 k-points, bands at 13 k-points) to 1.7 min (75 atoms, 20 k-points, bands at 16 k-points) on 16 vCPUs (AMD EPYC), summing to 4.0 min.", "r²SCAN single point with band energies, 2 runs (15 atoms, bands at 1 k-point): 8 s (4×4×4 k-mesh) and 10 s (5×5×5 k-mesh) on 4 vCPUs (AMD EPYC).", "HSE06 single point with band energies (15 atoms, 4×4×4 k-mesh, bands at 3 k-points): 27 s on 16 vCPUs (AMD EPYC).", "HSE06 single point, 4 runs (cell with vacuum): from 53 s (45 atoms, 9 k-points) to 3.8 min (60 atoms, 8 k-points) on 16 vCPUs (AMD EPYC), summing to 8.4 min.", "r²SCAN single point, 5 runs (cell with vacuum): from 85 s (60 atoms, 8 k-points) to 13 min (90 atoms, 45 k-points) on 16 vCPUs (AMD EPYC), summing to 36 min.", "r²SCAN relaxation in a fixed cell, 3 runs (cell with vacuum): from 7.9 min (60 atoms, 8 k-points, 5 steps) to 44 min (90 atoms, 24 k-points, 5 steps) on 16 vCPUs (AMD EPYC), summing to 67 min.", "r²SCAN single point with band energies (90 atoms, 45 k-points, bands at 14 k-points, cell with vacuum): 18 min on 16 vCPUs (AMD EPYC).", "Together these used 42 vCPU-hours.", "These runs were for 4 cuts of its faces together."]}}